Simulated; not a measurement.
{"formula": "C10H18N2O2", "space_group": "P-1", "property": "refractive index and optical absorption", "method": {"name": "r²SCAN+rVV10 by independent particles, moved to HSE06's gap, without excitons, local fields, phonons or spin–orbit coupling", "program": "dft", "known_error": "In our tests on three crystals of molecules or rare-gas atoms the refractive index was 6 to 9% too high, partly because their relaxed cells are denser than the measured ones."}, "notes": ["Local fields, which are strong in a molecule or a molecular ion, would lower the index most along its bonds, and can halve the birefringence, though they hardly changed a carbonate's.", "The onsets rest on HSE06's gap, which is too narrow in such crystals, and leave out excitons, which lower a real edge and so take back much of that error, or reverse it. In our two tests, that gap lay 0.3 and 0.4 eV above the measured edge of absorption.", "Coordinates of k are in the reciprocal axes of the conventional cell.", "The remaining notes are on the crystal's structure and ground state.", "In a crystal of molecules, the gap in r²SCAN+rVV10 was typically 35 to 45% narrower than by G₀W₀ in our tests."], "structure": {"cell": {"a": 7.019, "b": 7.182, "c": 11.379, "alpha": 88.26, "beta": 73.13, "gamma": 83.1}, "sites": [["C", "2i", 0.0608, 0.2704, 0.1873], ["C", "2i", 0.0575, 0.9405, 0.3387], ["C", "2i", 0.0651, 0.6163, 0.5977], ["C", "2i", 0.1147, 0.729, 0.6967], ["C", "2i", 0.1299, 0.9286, 0.648], ["C", "2i", 0.1328, 0.8674, 0.1144], ["C", "2i", 0.2122, 0.9452, 0.2123], ["C", "2i", 0.2513, 0.1505, 0.1843], ["C", "2i", 0.3098, 0.6345, 0.7163], ["C", "2i", 0.4053, 0.8274, 0.2174], ["H", "2i", 0.0095, 0.0551, 0.8889], ["H", "2i", 0.0189, 0.7986, 0.3604], ["H", "2i", 0.0464, 0.4732, 0.6299], ["H", "2i", 0.0703, 0.3216, 0.4238], ["H", "2i", 0.1087, 0.7206, 0.1327], ["H", "2i", 0.1271, 0.9802, 0.4077], ["H", "2i", 0.1495, 0.4672, 0.9442], ["H", "2i", 0.1898, 0.6111, 0.5136], ["H", "2i", 0.24, 0.8747, 0.0233], ["H", "2i", 0.2936, 0.4889, 0.7432], ["H", "2i", 0.3133, 0.1998, 0.2543], ["H", "2i", 0.3508, 0.7054, 0.7873], ["H", "2i", 0.3614, 0.1618, 0.0952], ["H", "2i", 0.3784, 0.6814, 0.2385], ["H", "2i", 0.4316, 0.6331, 0.6311], ["H", "2i", 0.4496, 0.138, 0.4825], ["H", "2i", 0.4633, 0.8796, 0.288], ["H", "2i", 0.4786, 0.1724, 0.8706], ["O", "2i", 0.2026, 0.3779, -0.0016], ["O", "2i", 0.307, 0.1451, 0.5324], ["N", "2i", 0.0345, 0.3758, 0.0996], ["N", "2i", 0.304, 0.9668, 0.5862]], "relaxed_in": "r²SCAN+rVV10", "starting_structure": "a measured one from the Crystallography Open Database"}, "values": {"refractive_index_at_long_wavelengths": 1.6, "electronic_permittivity": 2.56, "refractive_index_at_589_nm": 1.62, "refractive_index_at_589_nm_by_polarisation": {"at 44° from b": 1.54, "at 29° from a": 1.6, "at 49° from c": 1.72}, "birefringence_at_long_wavelengths": 0.164, "birefringence_at_589_nm": 0.179, "abbe_number": 46, "onset_of_direct_absorption_at_1_per_μm_eV": 5.74, "onset_above_band_gap_eV": 0.0, "onset_of_direct_absorption_at_10_per_μm_eV": 5.77, "direct_absorption_at_589_nm_per_μm": 0, "efficiency_of_an_ideal_solar_cell_0.5_μm_thick_by_direct_absorption_percent": 0.0}, "ground_state": {"method": "r²SCAN+rVV10", "program": "dft", "energy_above_hull_meV_per_atom": 214, "magnetic_order": "none"}, "notes_on_the_results": {"notes": ["Every transition is moved up by 1.15 eV, which makes the least direct gap 5.74 eV, as in HSE06. That is also its band gap.", "The transition across r²SCAN+rVV10's least direct gap, at the zone-boundary point k = (0.5, 0, 0), is weak: its Kane energy 2|p|²/m is 0.53 eV, as a mean over polarisations. The first transition at that point whose mean Kane energy is 1 eV or more lies 0.38 eV higher. But absorption is strong just above that gap, so the transition across the least direct gap doesn't describe the edge.", "Some polarisation reaches 1 per μm at 5.74 eV, and at 6.29 eV all of them do, a spread of 0.55 eV. The first polarisation lies at 16° from c and the last at 39° from b, 76° apart.", "Up to 13 eV, the mean ε₂, smoothed by 0.1 eV, has peaks of 3.1 at 6.3 eV, 0.73 at 8.4 eV and 2.0 at 10.0 eV."]}, "run_times": {"this_property": ["HSE06 single point with band energies (64 atoms, 12 k-points, bands at 8 k-points): 32 s on 16 vCPUs (AMD EPYC).", "r²SCAN+rVV10 single point with independent-particle optics (64 atoms, 32 k-points, 8-point k-mesh for the optics, 222 bands, k·p interpolation between the k-points): 40 s on 16 vCPUs (AMD EPYC).", "r²SCAN+rVV10 single point with independent-particle optics (64 atoms, 32 k-points, 1 k-point for the optics, 99 empty bands): 37 s on 16 vCPUs (AMD EPYC).", "Together these used 29 vCPU-minutes."]}}